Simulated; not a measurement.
{"formula": "CaNiP2O7", "space_group": "P-1", "property": "refractive index and optical absorption", "method": {"name": "r²SCAN+U by independent particles, moved to HSE06's gap, without excitons, local fields, phonons or spin–orbit coupling", "program": "dft", "known_error": "We have no test on magnets, and in our tests on 54 other crystals with direct gaps over 1.2 eV, it missed the refractive index measured below the gap by 3% on average."}, "notes": ["In a magnet one shift for all transitions is crude, and those within an ion's own shell, which colour many such crystals, are missing.", "The onsets share the error of HSE06's gap. In our tests on 44 magnetic insulators of 3d metals, HSE06 missed the measured gap, mostly an edge of absorption, by 0.7 eV on average, and was usually too wide.", "The remaining notes are on the crystal's structure and ground state.", "In our tests on oxides of divalent Mn or Ni, the gap in r²SCAN with a U was mostly too narrow, by up to 1.8 eV.", "r²SCAN+U can choose the wrong magnetic order, or give one to a crystal that really has none."], "values": {"refractive_index_at_long_wavelengths": 1.69, "electronic_permittivity": 2.85, "refractive_index_at_589_nm": 1.7, "refractive_index_at_589_nm_by_polarisation": {"nearly perpendicular to the ab plane": 1.69, "nearly perpendicular to the bc plane": 1.7, "at 7° from b": 1.72}, "birefringence_at_long_wavelengths": 0.025, "birefringence_at_589_nm": 0.027, "abbe_number": 69, "onset_of_direct_absorption_at_1_per_μm_eV": 5.76, "onset_above_band_gap_eV": 0.06, "onset_of_direct_absorption_at_10_per_μm_eV": 6.72, "direct_absorption_at_589_nm_per_μm": 0, "efficiency_of_an_ideal_solar_cell_0.5_μm_thick_by_direct_absorption_percent": 0.0}, "structure": {"cell": {"a": 6.399, "b": 6.511, "c": 6.576, "alpha": 66.28, "beta": 87.59, "gamma": 82.68}, "sites": [["Ca", "2i", 0.1356, 0.234, 0.3148], ["Ni", "2i", 0.3533, 0.4004, 0.7215], ["P", "2i", 0.1412, 0.7315, 0.2483], ["P", "2i", 0.3738, 0.8605, 0.8285], ["O", "2i", 0.0303, 0.3925, 0.7902], ["O", "2i", 0.0643, 0.8832, 0.3635], ["O", "2i", 0.2227, 0.8952, 0.0176], ["O", "2i", 0.2715, 0.7057, 0.7534], ["O", "2i", 0.3277, 0.5511, 0.3658], ["O", "2i", 0.3778, 0.1012, 0.6561], ["O", "2i", 0.4113, 0.2462, 0.0608]], "relaxed_in": "r²SCAN+U (U = 2.4 eV on Ni)", "starting_structure": "a measured one from the Crystallography Open Database"}, "ground_state": {"method": "r²SCAN+U", "program": "dft", "energy_above_hull_meV_per_atom": 5, "magnetic_order": "antiferromagnetic"}, "notes_on_the_results": {"notes": ["Every transition is moved up by 1.33 eV, which makes the least direct gap 5.70 eV, as in HSE06. That is also its band gap.", "The transition across r²SCAN+U's least direct gap is forbidden or nearly so: its Kane energy 2|p|²/m is under 0.01 eV. No transition at that point up to 3.0 eV higher has a mean Kane energy of 1 eV.", "Some polarisation reaches 1 per μm at 5.74 eV, and at 6.16 eV all of them do, a spread of 0.42 eV.", "Up to 13 eV, the mean ε₂, smoothed, has peaks of 0.58 at 6.8 eV and 3.5 at 12.4 eV."]}, "run_times": {"this_property": ["HSE06 single point with band energies (44 atoms, 12 k-points, bands at 3 k-points, spin-polarised): 14 min on 16 vCPUs (AMD EPYC).", "r²SCAN+U single point with independent-particle optics, 2 runs (44 atoms, 90 k-points, spin-polarised): 72 s (1 k-point for the optics, 110 empty bands) and 21 min (155 empty bands) on 16 vCPUs (AMD EPYC).", "Together these used 9.7 vCPU-hours."]}}